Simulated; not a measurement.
{"formula": "SnS2", "space_group": "P-3m1", "property": "the elastic constants, and the bulk, shear and Young's moduli", "method": {"name": "small strains, starting from the crystal as relaxed in r²SCAN+D3", "program": "our DFT code", "run_in": "r²SCAN+D3", "as_run": ["Our DFT code strained the relaxed crystal, in r²SCAN+D3."], "by_quantity": ["bulk modulus: r²SCAN+D3, Hill's mean"], "in_general": "The cell is strained slightly along each independent direction, its atoms are relaxed, and the elastic constants are read from the stresses, in the ground state's own method and magnetic order. The moduli are Hill's means for a dense polycrystal at 0 K. They say how a perfect crystal gives at first, and nothing of when it yields or breaks. Our DFT code, VASP or ABINIT gives the forces and stresses, and our own scripts fit the constants to them. Outside our DFT code they also relax the atoms, and they correct VASP's stress for its cutoff."}, "notes": ["Our DFT code strained the relaxed crystal, in r²SCAN+D3."], "caution": "Some of these results are doubtful; see the notes after them.", "values": {"bulk_modulus_in_GPa": 36, "shear_modulus_in_GPa": 23, "Young's_modulus_in_GPa": 56}, "structure": {"cell": {"a": 3.659, "c": 5.954}, "sites": [["Sn", "1a", 0, 0, 0], ["S", "2d", "1/3", "2/3", 0.2455]], "relaxed_in": "r²SCAN+D3", "starting_structure": "a measured one from the Crystallography Open Database"}, "notes_on_the_results": {"notes": ["Elastic constants in GPa (atoms relaxed under strains of about 1%, x along a and y in the plane of a and b): C₁₁ = 136, C₁₂ = 35.4, C₁₃ = 10.9, C₃₃ = 28.8, C₄₄ = 9.1, C₁₄ = −1.0.", "A polycrystal, by Hill's mean: bulk modulus 35.7 GPa, shear modulus 22.7 GPa, Young's modulus 56.3 GPa, Poisson's ratio 0.24. The crystal is so anisotropic that the mean is only a rough guide, since Reuss's and Voigt's bounds put the bulk modulus between 25.4 and 46.0 GPa and the shear modulus between 15.6 and 29.8 GPa."]}, "run_times": {"this_calculation": ["Our DFT code, r²SCAN+D3 relaxation in a fixed cell for the elastic constants, 5 runs (3 atoms, 288 k-points): from 2 s (1 step) to 13 s (4 steps) on 4 vCPUs (AMD EPYC), summing to 49 s."]}}